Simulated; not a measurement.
{"formula": "Ca8Mg2Cu", "space_group": "C2/m", "property": "optical response and colour of a metal", "method": {"name": "r²SCAN", "program": "dft", "known_error": "In our tests on 21 metals, its reflectance near 633 nm missed the measured one by 4 percentage points in the median, but by 19 to 28 in copper, TiN and AuAl₂, and in an earlier test by 38 in VN."}, "notes": ["The spectrum is that of independent particles, without local fields or spin–orbit coupling. The free electrons' damping isn't calculated, but taken as 0.1 eV. The transitions between bands are smeared by 0.1 eV, and their lifetimes, which would smooth peaks and dips, are left out.", "A reflectance is a flat surface's at normal incidence, and the colour is that of its mirror reflection in daylight. They and ε are means over polarisations. The film is free-standing and has that mean ε, and the sunlight is AM1.5G. The sphere is far smaller than the wavelength, and a value for a range is a mean over photon energy.", "The lowest plasmon is taken as the first energy at which ε₁ rises through zero with an ε₂ under 2, or under 5 if that zero is sharp. The strongest peak of energy loss can lie far higher. Over 8 eV ε₁ often grazes zero, so the plasmon can be many eV wide, and another zero could have counted. Its energy hasn't been tested against measurement."], "structure": {"cell": {"a": 19.217, "b": 5.778, "c": 7.294, "beta": 109.39}, "sites": [["Ca", "4i", 0.0929, 0, 0.4195], ["Ca", "4i", 0.1431, 0, 0.9528], ["Ca", "4i", 0.2948, 0, 0.7183], ["Ca", "4i", 0.4847, 0, 0.2189], ["Mg", "4i", 0.3187, 0, 0.2805], ["Cu", "2a", 0, 0, 0]], "relaxed_in": "r²SCAN", "starting_structure": "a calculated one from the Alexandria database"}, "values": {"unscreened_plasma_energy_of_free_electrons_eV": 3.22, "least_unscreened_plasma_energy_over_polarisations_eV": 3.12, "polarisation_of_plasmon_and_onset": "none, as they are those of the mean ε", "lowest_plasmon_eV": 9.23, "interband_onset_eV": null, "reflectance_percent": {"450 nm": 52, "550 nm": 66, "633 nm": 72, "650 nm": 72}, "permittivity_at_633_nm": {"ε1": -8.1, "ε2": 5.3}, "interband_ε2": {"0.5 eV": 79, "0.75 eV": 34, "1 eV": 20, "1.25 eV": 13, "1.5 eV": 7.5, "2 eV": 4.9, "3 eV": 3.4, "5 eV": 2.7}, "plasmonic_quality_−ε1/ε2_at_633_nm": 1.5, "colour_CIELAB": {"L*": 85, "a*": 0, "b*": 13, "C*": 13}, "sunlight_absorbed_by_an_opaque_piece_percent": 28, "daylight_through_a_10_nm_film_percent": 59, "width_of_hyperbolic_range_eV": 0.0, "absorption_of_a_small_sphere_in_water_um2_per_um3": {"400 to 700 nm": 59, "700 to 1350 nm": 5.6}, "mean_interband_ε2_from_800_to_2500_nm": 26}, "ground_state": {"method": "r²SCAN", "program": "dft", "energy_above_hull_meV_per_atom": 62, "magnetic_order": "none"}, "notes_on_the_results": {"notes": ["The free electrons' plasma energy is 3.22 eV (3.4 at 4° from a, 3.2 nearly perpendicular to the ab plane and 3.1 along b). The mean ε₁ first rises through zero at 4.92 eV, but with an ε₂ of 2.6 that is too damped to count as a plasmon. With such a loss a zero counts only if its width is under a fifth of its energy, and this one's width is more than that energy. The lowest zero that is sharp, or has little loss, is the plasmon at 9.23 eV.", "Up to 8 eV, the mean ε₂ of the transitions between bands has a local peak of 3.6 at 5.5 eV. It is already over 1 at 0.3 eV, the lowest energy that is looked at, so no onset is given. A clear window, in which it stays under 1 just above the plasmon, is looked for only where the plasmon lies under 5 eV.", "At 633 nm, depending on the polarisation, the reflectance runs from 68 to 76%, a contrast of 8 points.", "Between 0.5 and 5 eV, a small sphere of it in water absorbs with its most prominent peak at 3.16 eV, where its cross-section for each volume is 90 μm² per μm³ and ε is −2.2 + 2.9i. The sphere's plasmon needs ε₁ near −3.5 and a small ε₂.", "From 4.76 eV to 5.10 eV, ε₁ is negative for one polarisation and positive for another, and that is the widest of several such stretches. But to count as hyperbolic it has to be larger in size than ε₂ in both, and no such range is 0.05 eV wide. Within that stretch it comes nearest at 4.97 eV, where ε is −0.27 + 2.4i nearly perpendicular to the ab plane and 0.28 + 2.6i at 8° from a."]}, "run_times": {"this_property": ["r²SCAN single point with independent-particle optics (11 atoms, 200 k-points, 100-point k-mesh for the optics, 203 bands, k·p interpolation between the k-points): 70 s on 16 vCPUs (AMD EPYC)."]}}